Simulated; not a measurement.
{"formula": "CdSe", "space_group": "P6_3mc", "property": "a dopant's or impurity's charge states, levels and formation energy", "of": {"defect": "Bi on Se's site"}, "series": ["Guests on Se's site in CdSe (P6_3mc)", "Bi on Se's site in different crystals"], "results": {"r²SCAN+rVV10": {"method": {"name": "r²SCAN+rVV10 supercell at one k-point, searched from several starting structures in PBEsol, corrected for its size, and set against HSE06's band edges, with the energies of the states that are stable or nearly so from a larger supercell of 96 atoms at four k-points", "program": "VASP 6.6.1 for the supercells and the alignment of the band edges, and our DFT code for the host's permittivities, gap in HSE06 and competing phases, with our own scripts for the search, the relaxations and the size correction", "known_error": "As it's run here, 23 levels of single acceptors were 0.20 eV from measured ones on average, or 48% of their mean depth, and mostly too deep. It gave no value for 1 more, which may be the harder ones. The tests of the method as it's run here weren't blind: the calculation, and our rules for which values count, were refined after results on those cases had been seen, though nothing was fitted to them. With earlier builds and no larger supercell, a blind test missed our pass mark on 15 acceptors, whose depths were 0.20 eV from measured ones on average (75% of the mean depth), and mostly too large. Formation energies were checked only for 8 interstitial 3d metals in Si, and were 0.43 eV (16%) from measured ones on average, and mostly too low.", "formation_energies": "They are VASP's, all lowered by 0.02 eV, which is our DFT code's difference from it on single points at a charge of 0, each with its own elements. That is because VASP's PAW files here are lighter."}, "values": {"host_band_gap_in_HSE06_eV": 1.58, "stable_charges": [3, 1, 0, -1], "transition_levels": [{"charges": "+3/+1", "above_valence_band_eV": 0.27, "below_conduction_band_eV": 1.31}, {"charges": "+1/0", "above_valence_band_eV": 0.58, "below_conduction_band_eV": 1.0}, {"charges": "0/-1", "above_valence_band_eV": 1.08, "below_conduction_band_eV": 0.5}], "formation_energy_with_fermi_level_at_valence_band_top_eV": {"+5": 0.72, "+4": 0.54, "+3": 0.33, "+2": 0.71, "+1": 0.87, "0": 1.45, "-1": 2.54}, "formation_energy_with_fermi_level_in_mid_gap_eV": 1.45, "growth_for_these_energies": {"favours_the_defect": "most", "chemical_potentials_from_elements_at_0_K_eV": {"Bi": 0.0, "Se": -1.45}, "in_equilibrium_with": ["elemental Bi", "elemental Cd"]}, "unpaired_electrons": {"+3": 0, "+1": 2, "0": 1, "-1": 0}, "capture_of_a_carrier": {"check_of_the_relaxation_energy": {"method": "r²SCAN+rVV10 in VASP, on its own structures, corrected for each cell's size", "in_the_first_supercell_at_one_k_point_eV": 0.27, "in_96_atoms_with_four_k_points_eV": 0.28}, "charge_before": -1, "captures": "hole", "zero_phonon_line_eV": 1.08, "relaxation_energy_eV": 0.27, "mean_phonon_energy_meV": 16, "huang_rhys_factor": 17.5, "classical_barrier_to_nonradiative_capture_eV": 0.6, "emission_peak_if_radiative_eV": 0.81, "emission_width_at_300_K_eV": 0.28}}, "bader_charges": {"method": "Bader's partition of r²SCAN+rVV10's density in our DFT code, on VASP's structures and spins, in units of e. They are usually much smaller than formal charges.", "by_the_cell's_charge": {"+3": {"guest": 0.64, "atom_that_it_replaces": -0.82, "nearest_neighbours": [{"element": "Cd", "count": 2, "mean_charge": 0.71, "in_the_perfect_crystal": 0.82}, {"element": "Se", "count": 4, "mean_charge": -0.77, "in_the_perfect_crystal": -0.82}]}, "+1": {"guest": -0.12, "atom_that_it_replaces": -0.82, "nearest_neighbours": [{"element": "Cd", "count": 4, "mean_charge": 0.7, "in_the_perfect_crystal": 0.82}]}, "0": {"guest": -0.33, "atom_that_it_replaces": -0.82, "nearest_neighbours": [{"element": "Cd", "count": 4, "mean_charge": 0.67, "in_the_perfect_crystal": 0.82}]}, "−1": {"guest": -0.51, "atom_that_it_replaces": -0.82, "nearest_neighbours": [{"element": "Cd", "count": 4, "mean_charge": 0.63, "in_the_perfect_crystal": 0.82}]}}}, "second_code": {"method": "Our DFT code repeated the stable states in r²SCAN+rVV10 as single points on VASP's structures and spins, with its own PAW files and its own energies of the elements. It then searched each for a lower electronic state, with the spin free and the atoms held. The structures, the band edges, any change in a larger supercell and any hydrogen-like estimate are taken from the first calculation, so those aren't checked.", "levels_above_valence_band": {"(+3/+1)": {"VASP_eV": 0.27, "dft_eV": 0.29, "difference_as_percent_of_the_gap": 1.3}, "(+1/0)": {"VASP_eV": 0.58, "dft_eV": 0.59, "difference_as_percent_of_the_gap": 0.7}, "(0/−1)": {"VASP_eV": 1.08, "dft_eV": 1.08, "difference_as_percent_of_the_gap": 0.3}}, "formation_energy_from_the_elements_in_mid_gap": {"VASP_eV": 2.93, "dft_eV": 2.91, "difference_as_percent": -0.8}, "search_by_charge": {"+3": "It found no state more than 0.05 eV lower.", "+1": "It found no state more than 0.05 eV lower.", "0": "It found no state more than 0.05 eV lower.", "−1": "It found no state more than 0.05 eV lower."}}, "g0w0": {"method": "Our DFT code ran G₀W₀ from r²SCAN, without spin–orbit coupling, on the host's own cell, with a k-mesh of 4×4×3, and on the defect's closed shells, with the supercell's 48 sites and one k-point. A closed shell's quasiparticle gives the level with the atoms held, and our own code corrects that for the cell's size, taking its charge as a point. VASP's energy of the relaxation that follows is added where an electron leaves, and subtracted where one arrives. A level that takes several electrons at once is the mean of its steps. These levels weren't converged in the cell's size or checked against measurements, and a d or f level can depend strongly on the functional from which G₀W₀ starts.", "host's_gap_eV": 1.81, "levels": {"(0/−1)": {"r²SCAN+rVV10's_level_as_percent_of_HSE06's_gap": 68, "G₀W₀'s_level_above_its_valence_band_eV": 1.23, "as_percent_of_its_gap": 68, "steps": [{"from_charge": -1, "to_charge": 0, "G₀W₀'s_level_with_the_atoms_held_eV": 1.0, "r²SCAN+rVV10's_relaxation_energy_eV": 0.27, "change_in_a_larger_supercell_eV": -0.04}]}}}}, "HSE06": {"method": {"name": "HSE06 supercell at one k-point, with the atoms relaxed from where r²SCAN+rVV10 left them after a search in PBEsol, and corrected for its size, with r²SCAN+rVV10's changes of energy in a larger supercell of 96 atoms at four k-points", "program": "Our DFT code, after the semilocal runs in VASP 6.6.1, with our own scripts for the search, the relaxations and the size correction", "known_error": "As it's run here, 22 levels of single acceptors were 0.12 eV from measured ones on average, or 29% of their mean depth. It gave no value for 2 more, which may be the harder ones. The tests of the method as it's run here weren't blind: the calculation, and our rules for which values count, were refined after results on those cases had been seen, though nothing was fitted to them."}, "values": {"host_band_gap_eV": 1.58, "stable_charges": [3, 1, 0, -1], "transition_levels": [{"charges": "+3/+1", "above_valence_band_eV": 0.41, "below_conduction_band_eV": 1.17}, {"charges": "+1/0", "above_valence_band_eV": 0.57, "below_conduction_band_eV": 1.02}, {"charges": "0/-1", "above_valence_band_eV": 1.07, "below_conduction_band_eV": 0.51}], "capture_of_a_carrier": {"check_of_the_relaxation_energy": {"method": "r²SCAN+rVV10 in VASP, on its own structures, corrected for each cell's size", "in_the_first_supercell_at_one_k_point_eV": 0.27, "in_96_atoms_with_four_k_points_eV": 0.28}, "charge_before": -1, "captures": "hole", "zero_phonon_line_eV": 1.07, "relaxation_energy_eV": 0.32, "mean_phonon_energy_meV": 16, "huang_rhys_factor": 19.4, "classical_barrier_to_nonradiative_capture_eV": 0.46, "emission_peak_if_radiative_eV": 0.76, "emission_width_at_300_K_eV": 0.31}}}, "DD-RSH-CAM": {"method": {"name": "DD-RSH-CAM supercell at one k-point, with the atoms relaxed from where r²SCAN+rVV10 left them after a search in PBEsol, and corrected for its size, with r²SCAN+rVV10's changes of energy in a larger supercell of 96 atoms at four k-points", "program": "Our DFT code, after the semilocal runs in VASP 6.6.1, with our own scripts for the search, the relaxations and the size correction", "known_error": "As it's run here, 20 levels of single acceptors were 0.53 eV from measured ones on average, or 122% of their mean depth, and mostly too deep. We count that as a miss. It gave no value for 4 more, which may be the harder ones. The tests of the method as it's run here weren't blind: the calculation, and our rules for which values count, were refined after results on those cases had been seen, though nothing was fitted to them."}, "values": {"host_band_gap_eV": 2.1, "stable_charges": [5, 3, 1, 0, -1], "further_charges_may_be_stable": true, "transition_levels": [{"charges": "+5/+3", "above_valence_band_eV": 0.16, "below_conduction_band_eV": 1.94}, {"charges": "+3/+1", "above_valence_band_eV": 0.7, "below_conduction_band_eV": 1.41}, {"charges": "+1/0", "above_valence_band_eV": 0.84, "below_conduction_band_eV": 1.26}, {"charges": "0/-1", "above_valence_band_eV": 1.35, "below_conduction_band_eV": 0.75}], "capture_of_a_carrier": {"check_of_the_relaxation_energy": {"method": "r²SCAN+rVV10 in VASP, on its own structures, corrected for each cell's size", "in_the_first_supercell_at_one_k_point_eV": 0.27, "in_96_atoms_with_four_k_points_eV": 0.28}, "charge_before": -1, "captures": "hole", "zero_phonon_line_eV": 1.35, "relaxation_energy_eV": 0.35, "mean_phonon_energy_meV": 17, "huang_rhys_factor": 20.0, "classical_barrier_to_nonradiative_capture_eV": 0.73, "emission_peak_if_radiative_eV": 1.01, "emission_width_at_300_K_eV": 0.32}}}}, "agreement": "The functionals r²SCAN+rVV10, HSE06 and DD-RSH-CAM agree that this defect can turn positive (a donor level) or negative (an acceptor level), but not on its charges: in r²SCAN+rVV10 and HSE06 it is stable at a charge of +3, +1, 0 and −1; in DD-RSH-CAM at +5, +3, +1, 0 and −1. A level counts here however deep it is, and needn't dope the crystal. Further charges may be stable in DD-RSH-CAM. Of the levels that can be compared, (+3/+1) differs most: r²SCAN+rVV10, HSE06 and DD-RSH-CAM put it 17%, 26% and 33% of the way up their gaps, and differ by 16% of the gap. These results aren't independent: the hybrids start from r²SCAN+rVV10's structures and spins, or from each other's, and try no other charge, and r²SCAN+rVV10 takes HSE06's band edges.", "formation_energy_from_the_elements_in_mid_gap": {"about": "The guest comes from its element at 0 K, and any atom that it replaces returns to its own, so no compound limits their chemical potentials. The Fermi level is in the middle of HSE06's gap, and each method has its own lowest charge there. The elements have r²SCAN's structures and magnetic orders in each method, but for weak moments and moves worth under 0.05 eV, and any change that r²SCAN found in a larger supercell is added in each. Unless it's noted otherwise, the r²SCAN and rev-vdW-DF2 values are VASP's, shifted by our DFT code's difference from it on single points in r²SCAN. The HSE06 value comes from the same code and supercells as its levels, with no dispersion forces. The rev-vdW-DF2 value comes from single points in VASP on r²SCAN's structures and spins, at each charge within 0.5 eV of the lowest in r²SCAN. HSE06's and rev-vdW-DF2's formation energies haven't been checked against measurements.", "r²SCAN+rVV10": {"program": "VASP, shifted towards our DFT code", "charge": 0, "energy_eV": 2.91}, "HSE06": {"program": "our DFT code", "charge": 0, "energy_eV": 3.05, "by_charge_with_fermi_level_at_valence_band_top_eV": {"+3": 1.67, "+1": 2.49, "0": 3.05, "−1": 4.13}}, "rev-vdW-DF2": {"program": "VASP, shifted towards our DFT code", "charge": 0, "energy_eV": 2.72}, "agreement": {"on_the_sign": "they agree", "spread_eV": 0.33, "spread_as_percent_of_the_mean_size": 11}}, "explaining_quantities": {"about": "These are for the first supercell, and the charges that came out stable, except those whose energy is only an estimate. Each functional relaxes from the last one's structure, and stops once it's predicted to gain under 8 meV more (16 in r²SCAN, after its first step), so distances may be a few hundredths of an Å off its own minimum, or still the last one's. One k-point can split bonds that should be equal, by as much as 6% for a soft centre in a narrow gap, and so a splitting of that size doesn't show a real distortion. A guest's move off its site may be false too. Orbitals are Kohn–Sham ones at the supercell's one k-point, which misses the band edges, and count from that functional's own valence-band top with no correction for the cell's charge, so they aren't transition levels. The nearest atoms needn't all be bonded.", "host_band_edges_on_r²SCAN+rVV10's_structure_with_the_mean_potentials_aligned": {"r²SCAN+rVV10": {"valence_band_top_eV": 0.0, "conduction_band_bottom_eV": 1.07}, "HSE06": {"valence_band_top_eV": -0.29, "conduction_band_bottom_eV": 1.3}}, "host_static_permittivity_in_r²SCAN_principal_values": [9.4, 9.4, 9.9], "r²SCAN+rVV10": {"moments_and_shares": "within VASP's atomic spheres", "nearest_atoms_of_the_replaced_atom_Å": {"Cd": [2.64, 2.64, 2.64, 2.65]}, "by_charge": {"+3": {"nearest_atoms_Å": {"Se": [2.81, 2.93, 3.15, 3.4], "Cd": [2.87, 3.37, 3.46]}, "guest_off_its_site_Å": 2.29, "largest_move_of_a_host_atom_Å": 1.31, "the_cell's_moment_μB": 0, "highest_filled_orbital": {"eV": 0.1, "percent_on_the_guest": 44}, "lowest_empty_orbital": {"eV": 1.63, "percent_on_the_guest": 30}}, "+1": {"nearest_atoms_Å": {"Cd": [2.85, 2.94, 2.94, 3.0]}, "guest_off_its_site_Å": 0.04, "largest_move_of_a_host_atom_Å": 0.36, "the_cell's_moment_μB": 2, "moment_on_the_guest_μB": 0.82, "highest_filled_orbital": {"eV": 0.09, "percent_on_the_guest": 46}, "lowest_empty_orbital": {"eV": 0.62, "percent_on_the_guest": 50}}, "0": {"no_atom_moved_in_this_functional": true, "nearest_atoms_Å": {"Cd": [2.78, 2.8, 2.81, 2.89]}, "guest_off_its_site_Å": 0.04, "largest_move_of_a_host_atom_Å": 0.28, "the_cell's_moment_μB": 1, "moment_on_the_guest_μB": 0.4, "highest_filled_orbital": {"eV": 0.33, "percent_on_the_guest": 41}, "lowest_empty_orbital": {"eV": 0.79, "percent_on_the_guest": 48}}, "-1": {"no_atom_moved_in_this_functional": true, "nearest_atoms_Å": {"Cd": [2.74, 2.75, 2.75, 2.75]}, "guest_off_its_site_Å": 0.02, "largest_move_of_a_host_atom_Å": 0.13, "the_cell's_moment_μB": 0, "highest_filled_orbital": {"eV": 0.61, "percent_on_the_guest": 43}, "lowest_empty_orbital": {"eV": 2.28, "percent_on_the_guest": 4}}}}, "HSE06": {"moments_and_shares": "Hirshfeld's and Voronoi's, in our DFT code", "nearest_atoms_of_the_replaced_atom_Å": {"Cd": [2.64, 2.64, 2.64, 2.65]}, "by_charge": {"+3": {"nearest_atoms_Å": {"Se": [2.76, 2.89, 3.15, 3.41], "Cd": [2.87, 3.33]}, "guest_off_its_site_Å": 2.33, "largest_move_of_a_host_atom_Å": 1.3, "the_cell's_moment_μB": 0, "highest_filled_orbital": {"eV": 0.24, "percent_on_the_guest": 35}, "lowest_empty_orbital": {"eV": 2.19, "percent_on_the_guest": 20}}, "+1": {"nearest_atoms_Å": {"Cd": [2.85, 2.97, 2.98, 3.05]}, "guest_off_its_site_Å": 0.06, "largest_move_of_a_host_atom_Å": 0.39, "the_cell's_moment_μB": 2, "moment_on_the_guest_μB": 1.07, "highest_filled_orbital": {"eV": 0.18, "percent_on_the_guest": 39}, "lowest_empty_orbital": {"eV": 1.13, "percent_on_the_guest": 44}}, "0": {"nearest_atoms_Å": {"Cd": [2.79, 2.8, 2.82, 3.0]}, "guest_off_its_site_Å": 0.07, "largest_move_of_a_host_atom_Å": 0.29, "the_cell's_moment_μB": 1, "moment_on_the_guest_μB": 0.51, "highest_filled_orbital": {"eV": 0.41, "percent_on_the_guest": 35}, "lowest_empty_orbital": {"eV": 1.37, "percent_on_the_guest": 42}}, "-1": {"no_atom_moved_in_this_functional": true, "nearest_atoms_Å": {"Cd": [2.74, 2.75, 2.75, 2.75]}, "guest_off_its_site_Å": 0.02, "largest_move_of_a_host_atom_Å": 0.13, "the_cell's_moment_μB": 0, "highest_filled_orbital": {"eV": 0.68, "percent_on_the_guest": 35}, "lowest_empty_orbital": {"eV": 2.8, "percent_on_the_guest": 2}}}}, "DD-RSH-CAM": {"moments_and_shares": "Hirshfeld's and Voronoi's, in our DFT code", "nearest_atoms_of_the_replaced_atom_Å": {"Cd": [2.64, 2.64, 2.64, 2.65]}, "by_charge": {"+5": {"nearest_atoms_Å": {"Se": [2.72, 2.88, 2.89, 2.95, 2.95], "Cd": [3.21, 3.24]}, "guest_off_its_site_Å": 3.1, "largest_move_of_a_host_atom_Å": 1.42, "the_cell's_moment_μB": 0, "highest_filled_orbital": {"eV": -0.29, "percent_on_the_guest": 0}, "lowest_empty_orbital": {"eV": 2.55, "percent_on_the_guest": 40}}, "+3": {"nearest_atoms_Å": {"Se": [2.75, 2.88, 3.13, 3.39], "Cd": [2.9, 3.32]}, "guest_off_its_site_Å": 2.35, "largest_move_of_a_host_atom_Å": 1.31, "the_cell's_moment_μB": 0, "highest_filled_orbital": {"eV": 0.37, "percent_on_the_guest": 36}, "lowest_empty_orbital": {"eV": 2.69, "percent_on_the_guest": 20}}, "+1": {"nearest_atoms_Å": {"Cd": [2.87, 2.99, 2.99, 3.07]}, "guest_off_its_site_Å": 0.07, "largest_move_of_a_host_atom_Å": 0.4, "the_cell's_moment_μB": 2, "moment_on_the_guest_μB": 1.1, "highest_filled_orbital": {"eV": 0.28, "percent_on_the_guest": 42}, "lowest_empty_orbital": {"eV": 1.58, "percent_on_the_guest": 46}}, "0": {"nearest_atoms_Å": {"Cd": [2.8, 2.81, 2.83, 3.01]}, "guest_off_its_site_Å": 0.07, "largest_move_of_a_host_atom_Å": 0.3, "the_cell's_moment_μB": 1, "moment_on_the_guest_μB": 0.53, "highest_filled_orbital": {"eV": 0.52, "percent_on_the_guest": 38}, "lowest_empty_orbital": {"eV": 1.82, "percent_on_the_guest": 44}}, "-1": {"nearest_atoms_Å": {"Cd": [2.75, 2.75, 2.75, 2.76]}, "guest_off_its_site_Å": 0.02, "largest_move_of_a_host_atom_Å": 0.13, "the_cell's_moment_μB": 0, "highest_filled_orbital": {"eV": 0.77, "percent_on_the_guest": 37}, "lowest_empty_orbital": {"eV": 3.33, "percent_on_the_guest": 2}}}}}, "structure": {"host": {"relaxed_in": "r²SCAN+rVV10", "relaxed_by": "our DFT code", "cell": {"a": 4.316, "c": 7.043}, "sites": [["Cd", "2b", "1/3", "2/3", 0], ["Se", "2b", "1/3", "2/3", 0.3757]], "starting_structure": "a measured one from the Crystallography Open Database"}, "defect_in_r²SCAN+rVV10": {"supercell_vectors_Å": [[8.633, 0.0, -7.043], [-4.316, 7.476, -7.043], [4.316, 7.476, 7.043]], "the_16_nearest_atoms_from_the_guest_by_charge_Å": {"+3": [["Se", 2.53, -0.59, 1.07], ["Cd", -0.05, -1.96, 2.09], ["Se", 0.45, -1.88, -2.2], ["Se", 0.37, 2.93, 1.09], ["Cd", 2.91, -0.56, -1.6], ["Se", -1.84, 1.75, -2.27], ["Cd", -1.94, -0.84, -2.74], ["Cd", 0.35, 3.12, -1.62], ["Cd", -1.87, 2.35, 2.31], ["Cd", 2.64, 1.89, 2.09], ["Se", 2.57, 1.91, -2.34], ["Se", 0.3, -4.41, 1.23], ["Cd", 0.31, -4.45, -1.39], ["Se", 0.36, -1.95, 4.65], ["Se", -3.99, 3.15, 1.12], ["Se", -4.16, -2.07, -2.45]], "+1": [["Cd", -0.11, 2.66, 1.03], ["Cd", 2.39, -1.46, 0.9], ["Cd", 0.06, -0.13, -2.94], ["Cd", -2.45, -1.36, 1.06], ["Se", -0.02, 2.45, -3.46], ["Se", 2.11, 3.71, 0.03], ["Se", 2.14, -1.27, 3.52], ["Se", -2.16, -3.74, 0.04], ["Se", -4.35, 0.05, -0.02], ["Se", 4.35, 0.03, 0.04], ["Se", -2.2, -1.28, -3.55], ["Se", -2.16, -1.28, 3.63], ["Cd", 0.01, 0.02, 4.42], ["Se", -2.23, 3.82, 0.02], ["Se", -0.03, 2.53, 3.64], ["Se", 2.27, -1.33, -3.58]], "0": [["Cd", 0.02, 0.02, -2.78], ["Cd", -0.1, 2.62, 0.99], ["Cd", 2.2, -1.42, 1.03], ["Cd", -2.3, -1.32, 1.13], ["Se", 4.25, 0.0, 0.09], ["Se", -4.27, 0.03, 0.0], ["Se", 2.11, 3.74, 0.01], ["Se", -2.16, -3.72, 0.05], ["Se", -2.17, -1.24, -3.57], ["Se", -0.03, 2.55, -3.57], ["Se", 2.19, -1.25, -3.59], ["Se", 2.18, -3.81, -0.03], ["Cd", 0.01, 0.03, 4.42], ["Se", -0.01, 2.55, 3.63], ["Se", -2.24, 3.83, 0.07], ["Se", 2.17, -1.26, 3.65]], "-1": [["Cd", -2.24, -1.29, 0.93], ["Cd", -0.03, 0.0, -2.75], ["Cd", 2.23, -1.3, 0.95], ["Cd", 0.03, 2.58, 0.95], ["Cd", -0.03, -0.02, 4.33], ["Se", -2.18, 3.76, 0.05], ["Se", 2.17, -3.77, -0.02], ["Se", 2.15, -1.27, -3.59], ["Se", 4.37, -0.02, 0.04], ["Se", 2.18, 3.79, -0.02], ["Se", -4.38, -0.01, -0.02], ["Se", -2.2, -3.79, 0.05], ["Se", -0.01, 2.52, 3.6], ["Se", -0.02, 2.52, -3.6], ["Se", -2.21, -1.28, -3.58], ["Se", 2.17, -1.29, 3.61]]}}}, "notes": {"on all the methods": ["Charges from +5 to −1 were calculated, in a supercell of 48 atoms whose images lie 11.1 Å apart. There, at one mean-value k-point, away from Γ, VASP relaxed 104 defect structures with PBEsol, and then, with r²SCAN+rVV10, the best at each charge that the defect held. A relaxation stops, often at its first step in the second functional, once it is predicted to gain under 4 meV more in the first or 8 meV in the second (16 after its first step), and that gain is counted. One that runs out of steps may have up to 50 meV left. The size correction (after Kumagai and Oba) uses a static permittivity of 9.4 to 10.0 by axis. Of the structures in PBEsol, 52 began from random distortions, at charges of +5, +4, +3, +2, +1, 0 and −1, and two of these came to no usable end. Where PBEsol left other forms near the best there, the lowest few were relaxed in r²SCAN+rVV10 too. Last, eleven in PBEsol began from the best structure of a nearby charge. That stage found no clearly lower state that is counted. Since the first supercell's size can decide between close structures, one more of them, at a charge of +3, was relaxed in r²SCAN+rVV10 in a larger one too. No clearly lower state came of that.", "Only the nearest neighbours are listed, so longer bonds may be left out.", "Every value leaves out spin–orbit coupling, which in r²SCAN+rVV10 narrows the host's gap by 0.12 eV (11%).", "The host was relaxed with its symmetry kept. On a coarser k-mesh that both codes took, VASP's gap with the supercell's PAW files differs from our DFT code's in HSE06 by −0.005 eV (−0.3%), and in DD-RSH-CAM by +0.011 eV (+0.5%).", "DD-RSH-CAM's share of exact exchange comes from the electronic permittivity in r²SCAN, and wasn't made self-consistent. Fitted to the screening in the random-phase approximation on r²SCAN's bands, its inverse range is 1.19 Å⁻¹.", "The search can still miss a lower structure. In 91 settled defects of a random sample, twelve further random starting structures at each charge that they held lowered the least energy at some Fermi level by over 0.1 eV in 11, in r²SCAN's first supercell. The median of those falls was 0.4 eV (17% of the gap), and the largest 1.9 eV. Counting unstable charges too, 27 of 424 states fell by over 0.1 eV. This record's values include no such further random structures.", "To scale any error here, 0.1 eV is 6.3% of this crystal's gap in HSE06. The tests and other runs of ours that the methods' notes cite mostly used earlier builds of the programs."], "on r²SCAN+rVV10": ["Aligned by the mean electrostatic potential, HSE06's valence-band top lies 0.29 eV below r²SCAN+rVV10's, and its conduction-band bottom 0.22 eV above r²SCAN+rVV10's, whose gap is 1.07 eV with the supercell's settings. Unless it is said below, a deep level stays put while those edges move, so its depth changes by that edge's shift.", "With r²SCAN+rVV10, VASP also relaxed the states that are stable or nearly so in a larger supercell, of 96 atoms whose images lie 14.1 Å apart, and corrected them likewise. That changed their energies by +0.16 eV at +4, +0.13 eV at +3, +0.01 eV at +2, +0.05 eV at +1, +0.03 eV at 0, +0.11 eV at 0 with the hole trapped and −0.01 eV at −1. In that cell they and the perfect crystal were last relaxed with four k-points in place of one, which by itself changed their energies by up to 0.02 eV, except that a state with a trapped or a widely spread carrier kept one, and takes that change from a state without it. The results include those changes, while the structures and the relaxation that follows a capture are the first cell's. Any other charge takes the change of the nearest one that was repeated without a trapped carrier. Counting from the valence-band top, the first cell alone gave (+3/+1) at 0.31 eV; (+1/0) unsettled at 0.56 eV; (0/−1) at 1.16 eV.", "The level (+3/+1) takes more than one electron at once (negative U), and there the charge +2 lies 0.11 eV higher.", "At a charge of −1, it has 4 Cd at 2.75 Å, where Se had 4 Cd at 2.64 Å. At a charge of 0, with one unpaired electron and 56% of the atoms' spin on one Bi, it has 4 Cd at 2.78 to 2.89 Å, where Se had 4 Cd at 2.64 Å. At a charge of +1, with two unpaired electrons and 59% of the atoms' spin on one Bi, it has 4 Cd at 2.85 to 3.00 Å, where Se had 4 Cd at 2.64 Å. At a charge of +3, it has 4 Se at 2.81 to 3.40 Å and 2 Cd at 2.87 to 3.37 Å, where Se had 4 Cd at 2.64 Å (of which 3 Cd are now 3.46 to 5.33 Å away), and lies 2.3 Å off the site, and one Cd atom has moved 1.3 Å away from the defect's site.", "At a charge of +5 it or the atoms near it can rearrange, but the best such structure that was found misses being stable by 0.39 eV where it comes nearest: it has 5 Se at 2.76 to 2.98 Å and 2 Cd at 3.24 Å, where Se had 4 Cd at 2.64 Å (of which 4 Cd are now 3.46 to 6.09 Å away), and lies 3.1 Å off the site, and one Cd atom has moved 1.4 Å away from the defect's site.", "At a charge of −1 the defect can capture a hole from the valence-band top, which frees 1.08 eV. The atoms then move, by 4.6 amu^½ Å in mass-weighted distance, and give 0.27 eV to phonons, so the emission peaks at 0.81 eV. Of that relaxation, 0.08 eV is the correction for the cell's size, mostly for the ions' polarisation beyond it. The motion and its forces are only those within the cell. By the forces that set off that motion, the phonons' mean energy is 16 meV, and so the Huang–Rhys factor is 18. That makes the band 0.15 eV wide at half its height in the cold, and 0.28 eV at 300 K. The two states' parabolas cross 0.60 eV up, which is the classical barrier to capture without light. Any error in HSE06's gap passes into these energies. Stiff modes rule the phonons' mean energy, so the Huang–Rhys factor is a lower bound. In our tests of an earlier version of this method in GaN, emission peaks were 0.15 to 0.9 eV too low, or 4 to 26% of its gap.", "At a charge of +5 at least one starting structure didn't settle, or moved atoms too far out for this cell, and is left out. Spin–orbit coupling is left out, and could move a level in the 6p shell of Bi by half an eV or more, though hardly one in its 6s shell. That near the valence-band top, and at so high a charge, (+3/+1) may not lie in the gap at all, given the error of the correction for the cell's size.", "At a charge of +4, where it isn't stable, the last carriers may be the band's own, which only so small a cell holds near the defect. The size correction reaches 3.8 eV in the first supercell, so the energy at a charge of +5 and +4 is less sure. The level (+3/+1) lies inside r²SCAN's own valence band, and would leave the gap if it moved with that edge to HSE06's.", "The chemical potentials rest on energies at 0 K in r²SCAN+rVV10, by our DFT code, of the elements, the host and any competing phases, each relaxed within its symmetry and searched for lower magnetic states in small cells. Those phases were picked from lists of known and predicted crystals by earlier calculations and learned potentials' estimates, so one may have been missed. Unmeasured cells that seem to be only the host with a little of the guest weren't counted.", "At a charge of +3 it has moved so far that it is really an interstitial beside a vacancy."], "on HSE06": ["Our DFT code then relaxed the perfect cell and nine of the defect's structures in HSE06, on the same lattice but without dispersion forces. The perfect cell's atoms hardly moved. The valence-band top and the gap of 1.58 eV are HSE06's by our DFT code for the crystal's own cell, whose atoms were relaxed likewise, but on a k-mesh and with its symmetry kept. That hardly changed the gap.", "At each structure's end our DFT code searched for a lower electronic state, with the net spin free. The atoms were held in that search, so it can miss a state that is lower only once they have moved. For the states that count it found none more than 0.03 eV lower.", "With r²SCAN+rVV10, VASP also relaxed the states that are stable or nearly so in a larger supercell, of 96 atoms whose images lie 14.1 Å apart, and corrected them likewise. That changed their energies by +0.16 eV at +4, +0.13 eV at +3, +0.01 eV at +2, +0.05 eV at +1, +0.03 eV at 0 and −0.01 eV at −1. In that cell they and the perfect crystal were last relaxed with four k-points in place of one, which by itself changed their energies by up to 0.02 eV, except that a state with a trapped or a widely spread carrier kept one, and takes that change from a state without it. HSE06 wasn't run in that cell, and its energies at those charges are given the same changes. Any other charge takes the change of the nearest one that was repeated without a trapped carrier. Where its own hole is spread and not trapped, that state takes the change of the one without it.", "As the Fermi level rises through the gap, the defect's charge goes from +3 to +1, then 0, then −1. (+3/+1) lies 0.41 eV above the valence-band top and 1.17 eV below the conduction-band bottom. It takes more than one electron at once (negative U), and there the charge +2 lies 0.24 eV higher. (+1/0) lies 0.57 eV above the valence-band top and 1.02 eV below the conduction-band bottom. (0/−1) lies 1.07 eV above the valence-band top and 0.51 eV below the conduction-band bottom.", "Counting from the valence-band top, the study from r²SCAN+rVV10's energies, in the same gap, has (+3/+1) at 0.27 eV; (+1/0) at 0.58 eV; (0/−1) at 1.08 eV.", "At a charge of −1, it has 4 Cd at 2.75 Å, where Se had 4 Cd at 2.64 Å. At a charge of 0, with one unpaired electron and 51% of the atoms' spin on one Bi, it has 4 Cd at 2.79 to 3.00 Å, where Se had 4 Cd at 2.64 Å. At a charge of +1, with two unpaired electrons and 53% of the atoms' spin on one Bi, it has 4 Cd at 2.85 to 3.05 Å, where Se had 4 Cd at 2.64 Å. At a charge of +3, it has 3 Se at 2.76 to 3.15 Å and 2 Cd at 2.87 to 3.33 Å, where Se had 4 Cd at 2.64 Å (of which 3 Cd are now 3.47 to 5.36 Å away), and lies 2.3 Å off the site, and one Cd atom has moved 1.3 Å away from the defect's site.", "At a charge of +5 it can rearrange, but the best such structure that was found misses being stable by 0.22 eV where it comes nearest: it has 5 Se at 2.73 to 2.97 Å and 2 Cd at 3.21 Å, where Se had 4 Cd at 2.64 Å (of which 4 Cd are now 3.45 to 6.10 Å away), and lies 3.1 Å off the site, and one Cd atom has moved 1.4 Å away from the defect's site.", "The defect's own relaxation in HSE06 gained 0.02 eV at +5, 0.02 eV at +4, 0.01 eV at +3, 0.04 eV at +2, 0.01 eV at +1, 0.01 eV at 0 and 0.00 eV at −1.", "At a charge of −1 the defect can capture a hole from the valence-band top, which frees 1.07 eV. The atoms then move, by 4.2 amu^½ Å in mass-weighted distance, and give 0.32 eV to phonons, so the emission peaks at 0.76 eV. Of that relaxation, 0.09 eV is the correction for the cell's size, mostly for the ions' polarisation beyond it. The motion and its forces are only those within the cell. By the forces that set off that motion, the phonons' mean energy is 16 meV, and so the Huang–Rhys factor is 19. That makes the band 0.17 eV wide at half its height in the cold, and 0.31 eV at 300 K. The two states' parabolas cross 0.46 eV up, which is the classical barrier to capture without light. Any error in HSE06's gap passes into these energies. Stiff modes rule the phonons' mean energy, so the Huang–Rhys factor is a lower bound. This hybrid's light, as it's calculated here, wasn't checked against measurement.", "At a charge of +5 at least one starting structure didn't settle, or moved atoms too far out for this cell, and is left out. Spin–orbit coupling is left out, and could move a level in the 6p shell of Bi by half an eV or more, though hardly one in its 6s shell.", "At a charge of +3 it has moved so far that it is really an interstitial beside a vacancy."], "on DD-RSH-CAM": ["Our DFT code then relaxed the perfect cell and nine of the defect's structures in DD-RSH-CAM, on the same lattice but without dispersion forces. The perfect cell's atoms hardly moved. The valence-band top and the gap of 2.10 eV are DD-RSH-CAM's by our DFT code for the crystal's own cell, whose atoms were relaxed likewise, but on a k-mesh and with its symmetry kept. That hardly changed the gap. DD-RSH-CAM's share of exact exchange falls from 100% at short range to 16% at long range, which is the inverse of the crystal's electronic permittivity, and is half way between at 0.4 Å.", "At each structure's end our DFT code searched for a lower electronic state, with the net spin free. The atoms were held in that search, so it can miss a state that is lower only once they have moved. For the states that count it found none more than 0.03 eV lower.", "With r²SCAN+rVV10, VASP also relaxed the states that are stable or nearly so in a larger supercell, of 96 atoms whose images lie 14.1 Å apart, and corrected them likewise. That changed their energies by +0.16 eV at +4, +0.13 eV at +3, +0.01 eV at +2, +0.05 eV at +1, +0.03 eV at 0 and −0.01 eV at −1. In that cell they and the perfect crystal were last relaxed with four k-points in place of one, which by itself changed their energies by up to 0.02 eV, except that a state with a trapped or a widely spread carrier kept one, and takes that change from a state without it. DD-RSH-CAM wasn't run in that cell, and its energies at those charges are given the same changes. Any other charge takes the change of the nearest one that was repeated without a trapped carrier. Where its own hole is spread and not trapped, that state takes the change of the one without it.", "As the Fermi level rises through the gap, the defect's charge goes from +5 to +3, then +1, then 0, then −1. (+5/+3) lies 0.16 eV above the valence-band top and 1.94 eV below the conduction-band bottom. It takes more than one electron at once, but there the charge +4 lies 0.03 eV higher, so near that a negative U isn't shown. (+3/+1) lies 0.70 eV above the valence-band top and 1.41 eV below the conduction-band bottom. It takes more than one electron at once (negative U), and there the charge +2 lies 0.26 eV higher. (+1/0) lies 0.84 eV above the valence-band top and 1.26 eV below the conduction-band bottom. (0/−1) lies 1.35 eV above the valence-band top and 0.75 eV below the conduction-band bottom.", "Counting from the valence-band top, the study from r²SCAN+rVV10's energies, in HSE06's gap of 1.6 eV, has (+3/+1) at 0.27 eV; (+1/0) at 0.58 eV; (0/−1) at 1.08 eV. That puts (+3/+1) 1.31 eV, (+1/0) 1.00 eV and (0/−1) 0.50 eV below HSE06's conduction-band bottom.", "At a charge of −1, it has 4 Cd at 2.75 Å, where Se had 4 Cd at 2.64 Å. At a charge of 0, with one unpaired electron and 53% of the atoms' spin on one Bi, it has 4 Cd at 2.80 to 3.01 Å, where Se had 4 Cd at 2.64 Å. At a charge of +1, with two unpaired electrons and 55% of the atoms' spin on one Bi, it has 4 Cd at 2.87 to 3.07 Å, where Se had 4 Cd at 2.64 Å. At a charge of +3, it has 3 Se at 2.75 to 3.13 Å and 2 Cd at 2.90 to 3.32 Å, where Se had 4 Cd at 2.64 Å (of which 3 Cd are now 3.47 to 5.37 Å away), and lies 2.4 Å off the site, and one Cd atom has moved 1.3 Å away from the defect's site. At a charge of +5, it has 5 Se at 2.72 to 2.95 Å and 2 Cd at 3.22 Å, where Se had 4 Cd at 2.64 Å (of which 4 Cd are now 3.45 to 6.07 Å away), and lies 3.1 Å off the site, and one Cd atom has moved 1.4 Å away from the defect's site.", "The defect's own relaxation in DD-RSH-CAM gained 0.02 eV at +5, 0.03 eV at +4, 0.02 eV at +3, 0.05 eV at +2, 0.02 eV at +1, 0.01 eV at 0 and 0.01 eV at −1.", "At a charge of −1 the defect can capture a hole from the valence-band top, which frees 1.35 eV. The atoms then move, by 4.3 amu^½ Å in mass-weighted distance, and give 0.35 eV to phonons, so the emission peaks at 1.01 eV. Of that relaxation, 0.09 eV is the correction for the cell's size, mostly for the ions' polarisation beyond it. The motion and its forces are only those within the cell. By the forces that set off that motion, the phonons' mean energy is 17 meV, and so the Huang–Rhys factor is 20. That makes the band 0.18 eV wide at half its height in the cold, and 0.32 eV at 300 K. The two states' parabolas cross 0.73 eV up, which is the classical barrier to capture without light. Any error in DD-RSH-CAM's gap passes into these energies. Stiff modes rule the phonons' mean energy, so the Huang–Rhys factor is a lower bound. This hybrid's light, as it's calculated here, wasn't checked against measurement.", "At a charge of +5 at least one starting structure didn't settle, or moved atoms too far out for this cell, and is left out. Spin–orbit coupling is left out, and could move a level in the 6p shell of Bi by half an eV or more, though hardly one in its 6s shell. That near the valence-band top, and at so high a charge, (+5/+3) may not lie in the gap at all, given the error of the correction for the cell's size. At a charge of +5 the correction for the cell's size is 3.7 eV. It takes the charge as a point, and hasn't been tested here at so high a charge, so what rests on that state is less sure than usual.", "No charge more positive than +5 was calculated, though it may reach one, so a level may be missing, and the formation energy too high.", "At a charge of +3 and +5 it has moved so far that it is really an interstitial beside a vacancy."]}, "run_times": ["HSE06 single point, with a search for lower states, in our DFT code, 2 runs (48 atoms): 189 to 663 s each on 8 vCPUs (AMD EPYC, Intel Xeon).", "HSE06 relaxation, with a search for lower states, in our DFT code, 11 runs (48 atoms): 92 to 1,030 s each on 8 vCPUs (AMD EPYC, Intel Xeon).", "HSE06 band edges of the host in our DFT code (4 atoms): 6 s on 16 vCPUs (AMD EPYC).", "HSE06 relaxation of the host's own cell in our DFT code (4 atoms): 55 s on 8 vCPUs (Intel Xeon).", "DD-RSH-CAM single point, with a search for lower states, in our DFT code, 2 runs (48 atoms): 236 to 1,044 s each on 8 vCPUs (AMD EPYC, Intel Xeon).", "DD-RSH-CAM relaxation, with a search for lower states, in our DFT code, 11 runs (48 atoms): 107 to 1,419 s each on 8 vCPUs (AMD EPYC, Intel Xeon).", "DD-RSH-CAM band edges of the host in our DFT code (4 atoms): 9 s on 16 vCPUs (AMD EPYC).", "DD-RSH-CAM relaxation of the host's own cell in our DFT code (4 atoms): 51 s on 8 vCPUs (Intel Xeon).", "HSE06 single point of a reference in our DFT code, 2 runs (2 to 3 atoms): 16 to 17 s each on 8 vCPUs (AMD EPYC).", "r²SCAN+rVV10 single point, with a search for lower states, in our DFT code, 5 runs (48 atoms): 43 to 111 s each on 8 vCPUs (AMD EPYC, Intel Xeon).", "r²SCAN+rVV10 single point of a reference in our DFT code, 2 runs (2 to 3 atoms): 3 to 14 s each on 8 vCPUs (AMD EPYC, Intel Xeon).", "G₀W₀ of the host in our DFT code (4 atoms): 16 s on 16 vCPUs (AMD EPYC).", "G₀W₀ of a doped supercell in our DFT code (48 atoms): 262 s on 16 vCPUs (AMD EPYC)."]}